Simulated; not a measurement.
{"formula": "SrCrIrO6", "space_group": "P312", "property": "infrared spectrum", "method": {"name": "r²SCAN+U (U = 1 eV on Cr), from the harmonic vibrations at Γ and the Born charges, with those charges from Berry phases, and with the electronic permittivity in HSE06", "program": "dft", "known_error": "In our tests of r²SCAN on 200 measured infrared and Raman lines of 41 crystals, half of the frequencies were within 1.6% and nine in ten within 7%, soft ones worst, but no intensity was compared with a measurement; none of those tests was on a magnet or was in r²SCAN+U."}, "notes": ["By symmetry, the optical modes are 3A1, seen in Raman spectra alone; 5A2, seen in infrared spectra alone; and 8E, seen in both Raman and infrared spectra.", "Only a few kinds of bond are examined in naming a mode's motion, so it may also stretch others.", "The magnetic order has less symmetry than the atoms, and the modes are averaged over its domains, so any splitting that it causes is left out.", "The lines are at their harmonic, transverse frequencies. Stability away from Γ wasn't calculated. Intensities are areas, averaged over directions and for a mole of the formula as it's written. A relative one has the largest as 100, and is null where symmetry forbids the line. Brackets give the direction of the field that is absorbed. Only the main shares of the kinetic energy are given.", "The values leave out spin–orbit coupling.", "The remaining notes are on the crystal's structure and ground state.", "The magnetic orders were compared without spin–orbit coupling, which is strong on Ir, and can change which is lowest.", "r²SCAN can choose the wrong magnetic order, or give one to a crystal that really has none."], "caution": "The crystal's structure or ground state is in some doubt; see the notes after the results.", "structure": {"cell": {"a": 5.106, "c": 5.336}, "sites": [["Sr", "1a", 0, 0, 0], ["Cr", "1d", "1/3", "2/3", 0.5], ["Ir", "1f", "2/3", "1/3", 0.5], ["O", "6l", 0.3767, -0.005, 0.6964]], "relaxed_in": "r²SCAN", "starting_structure": "a calculated one from the Alexandria database"}, "values": {"infrared_active_lines": 13, "strongest_line_cm-1": 491, "its_intensity_km_per_mol": 2918, "total_intensity_km_per_mol": 6680, "highest_polar_longitudinal_frequency_cm-1": 681, "lines": [{"frequency_cm-1": 122, "symmetry": "E (⊥ c)", "relative_intensity": 5, "raman_active": true, "kinetic_energy": "Sr 79%"}, {"frequency_cm-1": 138, "symmetry": "A2 (∥ c)", "relative_intensity": 5, "raman_active": false, "kinetic_energy": "Sr 67%, O 24%"}, {"frequency_cm-1": 184, "symmetry": "A2 (∥ c)", "relative_intensity": 0, "raman_active": false, "kinetic_energy": "Cr 48%, Ir 35%, O 17%"}, {"frequency_cm-1": 232, "symmetry": "E (⊥ c)", "relative_intensity": 0, "raman_active": true, "kinetic_energy": "O 95%"}, {"frequency_cm-1": 261, "symmetry": "A2 (∥ c)", "relative_intensity": 2, "raman_active": false, "kinetic_energy": "O 71%, Cr 16%"}, {"frequency_cm-1": 304, "symmetry": "E (⊥ c)", "relative_intensity": 14, "raman_active": true, "kinetic_energy": "O 78%, Ir 20%"}, {"frequency_cm-1": 305, "symmetry": "A1", "relative_intensity": null, "raman_active": true, "kinetic_energy": "O 100%"}, {"frequency_cm-1": 343, "symmetry": "E (⊥ c)", "relative_intensity": 11, "raman_active": true, "kinetic_energy": "Cr 66%, O 25%"}, {"frequency_cm-1": 437, "symmetry": "E (⊥ c)", "relative_intensity": 36, "raman_active": true, "kinetic_energy": "O 92%", "motion": "stretches Cr–O"}, {"frequency_cm-1": 489, "symmetry": "A2 (∥ c)", "relative_intensity": 4, "raman_active": false, "kinetic_energy": "O 84%, Cr 15%", "motion": "stretches Cr–O"}, {"frequency_cm-1": 491, "symmetry": "E (⊥ c)", "relative_intensity": 100, "raman_active": true, "kinetic_energy": "O 91%", "motion": "stretches Cr–O"}, {"frequency_cm-1": 572, "symmetry": "E (⊥ c)", "relative_intensity": 5, "raman_active": true, "kinetic_energy": "O 98%", "motion": "stretches Ir–O"}, {"frequency_cm-1": 584, "symmetry": "A1", "relative_intensity": null, "raman_active": true, "kinetic_energy": "O 100%", "motion": "stretches Cr–O"}, {"frequency_cm-1": 610, "symmetry": "A2 (∥ c)", "relative_intensity": 23, "raman_active": false, "kinetic_energy": "O 82%", "motion": "stretches Ir–O"}, {"frequency_cm-1": 638, "symmetry": "E (⊥ c)", "relative_intensity": 22, "raman_active": true, "kinetic_energy": "O 93%", "motion": "stretches Ir–O"}, {"frequency_cm-1": 698, "symmetry": "A1", "relative_intensity": null, "raman_active": true, "kinetic_energy": "O 100%", "motion": "stretches Ir–O"}]}, "ground_state": {"method": "r²SCAN", "program": "dft", "energy_above_hull_meV_per_atom": 193, "magnetic_order": "antiferromagnetic"}, "notes_on_the_results": {"notes": ["For one entry of the Born tensor of the site Cr, r²SCAN+U, on its own structure, gives 4.36 e and HSE06 gives 7.05 e. So large a difference is rare in our runs, and either calculation's Born charges may be far off, as may any figure that rests on them.", "In r²SCAN the gap is under 0.3 eV, so the crystal was relaxed again in r²SCAN+U, with a U of 1 eV on Cr. These results are for that crystal, and the structure that is given is the one from which it began. The new cell is 0.4% larger, and its gap on the k-mesh is 0.41 eV. In our tests HSE06's electronic permittivity was 5% below the measured one in MnO, and 7 to 25% below PBEsol+U's in four oxides.", "The Born charges, as means over directions and each element's atoms, are 2.78 for Sr, 3.38 for Cr, 5.01 for Ir and −1.86 for O. A line's dipole needn't follow from the mean Born charges, since their principal values run from 2.30 to 3.74 for Sr, from 1.42 to 4.36 for Cr, from 2.93 to 6.04 for Ir and from −3.40 to −0.71 for O.", "The remaining notes are on the crystal's structure and ground state.", "In its magnetic order, a distortion strains the crystal by up to 1.3% and shifts atoms by up to 0.05 Å, which is averaged out in the structure that is given.", "The ground state's band edges weren't searched for again with spin–orbit coupling, so its gap with that may be too wide.", "Without a U, the gap in r²SCAN of a compound with moments on an open d shell can be several times too narrow."]}, "run_times": {"this_property": ["r²SCAN+U single point, 7 runs (36 atoms, spin-polarised): from 25 s (24 k-points) to 2.2 min (96 k-points) on 16 vCPUs, summing to 5.6 min.", "r²SCAN+U search for the lowest filling of the orbitals (36 atoms, 9 k-points, spin-polarised, light settings): 5.8 min on 4 vCPUs (Intel Xeon).", "r²SCAN+U relaxation (36 atoms, 40 k-points, spin-polarised, 8 steps): 2.4 min on 16 vCPUs (Intel Xeon).", "r²SCAN+U single point with band energies, 2 runs (36 atoms, 96 k-points, spin-polarised): 68 s (bands at 34 k-points) and 84 s (bands at 90 k-points) on 16 vCPUs (AMD EPYC).", "r²SCAN+U finite-difference Γ-point phonons with their ground state (36 atoms, 96 k-points, spin-polarised): 79 min on 16 vCPUs (AMD EPYC).", "r²SCAN+U single point with Berry-phase polarisation, 55 runs (36 atoms, 200 k-points, spin-polarised): 1.9 to 14 min each on 16 vCPUs, summing to 4.5 h.", "HSE06 single point (36 atoms, 15 k-points, spin-polarised): 6.9 min on 16 vCPUs (AMD EPYC).", "HSE06 DFPT permittivity and Born charges with their ground state (36 atoms, 15 k-points, further k-points of its own for the field's response, spin-polarised): 22 min on 32 vCPUs (Intel Xeon).", "Together these used 111 vCPU-hours."]}}